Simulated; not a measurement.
{"material": "A free film of hexagonal (P-3m1) La2O3 with (01-11) faces, 6 layers of cations thick, in a 2×1 cell, at its crystal's own lattice, with 3 × (NH3 taken up) on each face of the cell", "series": ["A free film of hexagonal (P-3m1) La2O3 with (01-11) faces, 6 layers of cations thick, in a 2×1 cell, at its crystal's own lattice, with both faces ended alike. What changes is the ending.", "A free film of hexagonal (P-3m1) La2O3 with (01-11) faces, 6 layers of cations thick, in a 2×1 cell, at its crystal's own lattice, with n × (NH3 taken up) on each face of the cell. What changes is the number n."], "method": "Plane-wave PAW DFT in VASP 6.6.1, with static nuclei and a 600 eV cutoff, on a neutral periodic film of La24O36H18N6 with 14 Å of vacuum and a dipole correction. It was cut from the crystal's r²SCAN+rVV10 structure (indexed on a cell of 3.927, 3.927 and 6.079 Å at 90.0°, 90.0° and 120.0°), with a face of 7.855 × 7.237 Å at 74.3°. Energies are on a 1×2 k-mesh that is shifted off Γ. Levels are on a 2×2 one with Γ, which can miss a band's edge, and so are HSE06's energies, as differences from r²SCAN+rVV10's. One-shot HSE06 is HSE06's energy and levels on r²SCAN+rVV10's orbitals, without self-consistency. There is no vibrational energy, substrate or electrode. The learned potential PET-MAD, with an electrostatic term of ours, relaxed 841 arrangements of a face on 1 cut of the crystal, with the inside held, and then 48 whole films. With its steps, r²SCAN+rVV10 relaxed 4 structures, and this is the lowest that keeps the phase. The others ended +0.01, +0.01 and +0.02 eV from it. No larger cell was searched, and no other phase unless the film fell into it. Its cations were cut only as they can be in the face's smallest cell. Every atom was free, with no symmetry. The other functionals' values are single points on that structure and on its crystal's. By our own marks, a film keeps its phase if at most a twentieth of its middle layers' bonds break, as few are new, and as vectors they lie within 0.35 Å of the crystal's on average. A bond that moves by over 1.2 Å counts as broken.", "known_errors": ["r²SCAN+rVV10's adsorption energies of water, with no vibrations, against 10 heats measured on oxides' powders: 39% off on average (our mark is 25%), and 10 are too large in size; the changes between them are 59% off (mark 50%), and 26 of 33 go the right way. This missed our marks.", "r²SCAN+rVV10's adsorption energies of water and ammonia, with no vibrations, against 6 from thermal desorption off single faces of TiO2 and MgO: 24% off on average (our mark is 25%), and 5 are too large in size; the changes between them are 40% off (mark 50%), and 6 of 6 go the right way. This met our marks.", "r²SCAN+rVV10's surface energies with water, against 7 measured on powders: 62% off on average (our mark is 25%), and 0 are too large in size; the changes between them are 92% off (mark 50%), and 13 of 17 go the right way. This missed our marks.", "The crystals' ionisation energies in HSE06, one-shot or self-consistent, against 9 from photoemission on oxides and GaN: 7% off on average (our mark is 10%), and 3 are too large in size; the changes between them are 71% off (mark 50%), and 24 of 27 go the right way. This missed our marks.", "A search with twice the effort, from another seed, found a lower form, by over 0.02 J/m², in 3 of 34 films with an ending or moved ions that keep their phase. The largest gain was 0.09 J/m², or 8% of their mean surface energy.", "The records give the forms so found, but a film with no such start may have missed as much.", "With hydrogen on the faces, the levels depend on which of several nearly tied arrangements is lowest. In 33 of our first 94 watered films with several forms, those within 0.1 eV of each other differed by over 0.5 eV in the vacuum's step, and by up to 1.9 eV, or 30% of an ionisation energy.", "In PBEsol, Quantum ESPRESSO's energies for each area differ from VASP's by 1.1% on average, in 82 of our bare films.", "On average over the 28 of our bare La2O3 films that had both, one-shot HSE06 differs from self-consistent HSE06 by 0.1% in the energy for each area, +0.13 eV (+2.4%) in the ionisation energy and +0.15 eV (+3.5%) in the gap."], "doubts": ["Some of these results are doubtful; see the notes after them."], "thickness_at_the_crystal's_density_nm": 1.78, "r²SCAN+rVV10_phase": "Of the 96 bonds that its middle has as cut, it has broken 0, and it has made 0 new. As vectors they lie 0.10 Å from the crystal's. The coordination there is 5.9. So it keeps its phase.", "energies": {"about": "The film's energy over that of its crystal and the gases, for the area of its two faces, so it's their mean. The cell takes up 6 NH3, as free molecules at 0 K.", "surface_energy_J_per_m2": {"r²SCAN+rVV10": 0.274, "r²SCAN": 0.208, "PBEsol": 0.206, "LDA": 0.118, "one-shot HSE06": 0.214, "spread_as_percent_of_the_main_value": 57}, "the_compound's_usual_phase": "hexagonal (P-3m1)", "the_film's_energy_over_that_phase's_crystal_and_the_gases_meV_per_cation": {"r²SCAN+rVV10": 78.0, "r²SCAN": 59.2, "PBEsol": 58.5, "LDA": 33.5, "one-shot HSE06": 60.8}, "coverage": "5.48 × (NH3 taken up) per nm²", "energy_of_the_change_from_the_bare_film_eV": {"for": "each (NH3 taken up)", "r²SCAN+rVV10": -0.749, "r²SCAN": -0.619, "PBEsol": -0.586, "LDA": -0.84, "one-shot HSE06": -0.524, "methods_agree_on_the_sign": "yes"}}, "r²SCAN+rVV10_stress": {"about": "The film's stress beyond its crystal's, as the mean of its two faces. It's positive where a face would shrink, and x is along the cell's first axis.", "surface_stress_N_per_m": {"xx": 1.85, "yy": 0.84, "xy": 0.12}}, "levels_eV": {"the_top's_vacuum_over_the_bottom's": {"r²SCAN+rVV10": 0.0, "r²SCAN": 0.0, "PBEsol": 0.0, "LDA": 0.0}, "about_the_edges": "Against the vacuum beside each face. The film's own edges are its last filled and first empty levels, wherever in the film they lie. The crystal's edges are those of the bulk, placed by the mean potential at the middle layers' cations, so they leave out surface states and confinement.", "the_film's_own_edges": {"r²SCAN+rVV10": {"top": {"ionisation_energy": 4.23, "electron_affinity": 0.71}, "bottom": {"ionisation_energy": 4.23, "electron_affinity": 0.71}, "gap": 3.52}, "one-shot HSE06": {"top": {"ionisation_energy": 4.9, "electron_affinity": 0.69}, "bottom": {"ionisation_energy": 4.9, "electron_affinity": 0.69}, "gap": 4.21}}, "the_crystal's_edges": {"r²SCAN+rVV10": {"top": {"ionisation_energy": 4.45, "electron_affinity": 0.2}, "bottom": {"ionisation_energy": 4.45, "electron_affinity": 0.2}, "gap": 4.25}, "one-shot HSE06": {"top": {"ionisation_energy": 5.17, "electron_affinity": -0.33}, "bottom": {"ionisation_energy": 5.17, "electron_affinity": -0.33}, "gap": 5.5}}, "change_in_the_crystal's_ionisation_energy_from_the_bare_film_as_the_faces'_mean": {"r²SCAN+rVV10": -0.81, "one-shot HSE06": -0.8, "methods_agree_on_the_sign": "yes"}}, "r²SCAN+rVV10_structure": {"about": "Coordinations are Hoppe's effective ones, with their weighted bond lengths. An anion's charge is Bader's, with its hydrogens'. A face's anions are those down to 1.2 Å under its outer layer of cations.", "space_group_within_0.05_A": "P-1", "its_cut_leaves_two_like_faces": true, "the_crystal": {"coordination": 6.0, "bond_A": 2.45, "bader_charge_e": 2.08, "anions": ["4 O on 4 cations at 2.38 Å, -1.36 e", "2 O on 6 cations at 2.71 Å, -1.43 e"]}, "layers_of_cations_from_the_top": {"coordination": [5.9, 6.0, 5.9, 5.9, 6.0, 5.9], "bond_A": [2.471, 2.446, 2.448, 2.448, 2.446, 2.471], "bader_charge_e": [2.1, 2.08, 2.08, 2.08, 2.08, 2.1]}, "spacings_between_them_A": [2.945, 3.018, 2.952, 3.018, 2.945], "their_changes_from_the_crystal's_percent": [-0.8, 1.7, -0.5, 1.7, -0.8], "each_face's_anions_and_any_foreign_ones_inside": {"top": ["1 NH2 on 2 cations at 2.64 Å, -0.74 e", "1 NH3 on 0 cations, -0.02 e", "1 NH3 on 1 cation at 2.79 Å, -0.01 e", "1 O on 3 cations at 2.35 Å, -1.35 e", "3 O on 4 cations at 2.45 Å, -1.37 e", "1 O on 5 cations at 2.63 Å, -1.40 e", "1 OH on 3 cations at 2.60 Å, -0.78 e"], "bottom": ["1 NH2 on 2 cations at 2.64 Å, -0.74 e", "1 NH3 on 0 cations, -0.02 e", "1 NH3 on 1 cation at 2.79 Å, -0.01 e", "1 O on 3 cations at 2.35 Å, -1.35 e", "3 O on 4 cations at 2.45 Å, -1.37 e", "1 O on 5 cations at 2.63 Å, -1.40 e", "1 OH on 3 cations at 2.60 Å, -0.78 e"]}, "cell_A": [[7.855, 0.0, 0.0], [1.964, 6.965, 0.0], [0.0, 0.0, 36.4]], "fractional_positions": {"H": "0.3127 0.2814 0.8077; 0.4084 0.7512 0.7987; 0.8173 0.5568 0.7815; 0.3744 0.5558 0.7798; 0.1635 0.3311 0.7752; 0.3632 0.1816 0.7667; 0.9957 0.5990 0.7655; 0.9847 0.0772 0.7646; 0.5332 0.6456 0.7645; 0.7035 0.4077 0.2356; 0.2525 0.9753 0.2354; 0.2417 0.4540 0.2345; 0.8740 0.8713 0.2333; 0.0737 0.7221 0.2248; 0.8624 0.4974 0.2202; 0.4202 0.4960 0.2185; 0.8280 0.3021 0.2014; 0.9244 0.7717 0.1923", "N": "0.2955 0.3052 0.7803; 0.4074 0.6810 0.7746; 0.8799 0.5720 0.7577; 0.3576 0.4807 0.2424; 0.8292 0.3723 0.2255; 0.9417 0.7479 0.2197", "O": "0.9832 0.0539 0.7386; 0.4874 0.0383 0.7281; 0.5788 0.6168 0.6968; 0.1256 0.6108 0.6961; 0.7136 0.1895 0.6819; 0.1890 0.1869 0.6807; 0.7951 0.8187 0.6502; 0.2948 0.8270 0.6455; 0.4064 0.3764 0.6290; 0.9007 0.3894 0.6259; 0.5123 0.9682 0.5964; 0.0051 0.9663 0.5964; 0.1114 0.5644 0.5671; 0.6060 0.5670 0.5667; 0.2144 0.1429 0.5392; 0.7135 0.1479 0.5382; 0.8225 0.7130 0.5163; 0.3214 0.7121 0.5155; 0.9159 0.3404 0.4845; 0.4147 0.3396 0.4837; 0.5237 0.9047 0.4619; 0.0230 0.9096 0.4609; 0.6313 0.4855 0.4333; 0.1258 0.4882 0.4330; 0.7250 0.0844 0.4036; 0.2321 0.0862 0.4036; 0.3366 0.6631 0.3742; 0.8308 0.6762 0.3710; 0.9424 0.2256 0.3545; 0.4422 0.2338 0.3499; 0.0482 0.8656 0.3193; 0.5236 0.8631 0.3182; 0.1117 0.4416 0.3039; 0.6585 0.4360 0.3032; 0.7498 0.0144 0.2719; 0.2540 0.9986 0.2614", "La": "0.7660 0.8765 0.7132; 0.2828 0.8718 0.7094; 0.9075 0.3670 0.6985; 0.4102 0.3470 0.6964; 0.0862 0.6561 0.6301; 0.5866 0.6567 0.6298; 0.7207 0.1240 0.6179; 0.2178 0.1256 0.6160; 0.8973 0.4073 0.5478; 0.3995 0.4060 0.5467; 0.0316 0.8770 0.5340; 0.5300 0.8778 0.5338; 0.7073 0.1747 0.4662; 0.2057 0.1756 0.4661; 0.8377 0.6465 0.4533; 0.3400 0.6453 0.4522; 0.0195 0.9269 0.3840; 0.5166 0.9285 0.3821; 0.6507 0.3959 0.3703; 0.1510 0.3964 0.3699; 0.8270 0.7056 0.3037; 0.3297 0.6856 0.3016; 0.9544 0.1809 0.2906; 0.4711 0.1761 0.2868"}}, "notes_on_the_results": {"doubts": ["Some of its molecules are on no cation, and can turn at little cost, so its levels and the vacuum's step are those of just one of many nearly tied arrangements."]}, "run_times": ["a crystal's r²SCAN+rVV10 relaxation in VASP, with steps from PET-MAD (5 atoms): 461 s on 8 vCPUs (AMD EPYC).", "a search of the faces with the learned potential PET-MAD, 5 runs (30 to 84 atoms): 106 to 1,310 s each on 16 vCPUs (AMD EPYC).", "a film's r²SCAN+rVV10 relaxation in VASP, with steps from PET-MAD (30 atoms): 1,493 s on 16 vCPUs (AMD EPYC).", "a film's r²SCAN+rVV10 relaxation in VASP, with steps from PET-MAD, 7 runs (84 atoms): 1,890 to 3,252 s each on 32 vCPUs (AMD EPYC, Intel Xeon).", "relaxations with the learned potential PET-MAD (84 atoms): 55 s on 8 vCPUs (Intel Xeon).", "a film's single points in VASP, in r²SCAN+rVV10, r²SCAN, PBEsol and the LDA, with Bader's charges by critic2 (84 atoms): 2,844 s on 32 vCPUs (Intel Xeon).", "a film's one-shot HSE06 single point in VASP, after one in r²SCAN+rVV10 (84 atoms): 2,915 s on 32 vCPUs (AMD EPYC).", "a crystal's single points in VASP, in r²SCAN+rVV10, r²SCAN, PBEsol and the LDA, with Bader's charges by critic2, 3 runs (5 to 10 atoms): 144 to 205 s each on 8 vCPUs (AMD EPYC, Intel Xeon).", "a crystal's one-shot HSE06 single point in VASP, after one in r²SCAN+rVV10, 3 runs (5 to 10 atoms): 117 to 277 s each on 8 vCPUs (AMD EPYC).", "a film's single points in VASP, in r²SCAN+rVV10, r²SCAN, PBEsol and the LDA, with Bader's charges by critic2 (30 atoms): 619 s on 16 vCPUs (Intel Xeon).", "a film's one-shot HSE06 single point in VASP, after one in r²SCAN+rVV10 (30 atoms): 943 s on 16 vCPUs (AMD EPYC).", "a film's HSE06 single point in VASP, after one in r²SCAN+rVV10 (30 atoms): 4,496 s on 32 vCPUs (AMD EPYC).", "a crystal's HSE06 single point in VASP, after one in r²SCAN+rVV10 (5 atoms): 1,237 s on 16 vCPUs (AMD EPYC).", "a molecule's r²SCAN+rVV10 relaxation in VASP, and its single points in the other functionals (4 atoms): 344 s on 16 vCPUs (Intel Xeon)."]}